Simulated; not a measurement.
{"formula": "KLa2CuSe4", "space_group": "Cmcm", "property": "relaxed structure and formation energy", "method": {"name": "r²SCAN+rVV10", "program": "dft", "known_error": "On compounds with a large volume per atom in our tests, it missed measured formation enthalpies by 0.06 eV per atom and volumes by 1.7% on average. Its competing phases and elements may have used any of our builds. Put on one zero, their energies agreed within 0.13 meV per atom in nine of ten, but about one magnetic run in fifty ended in another state."}, "notes": ["A learned potential took the relaxation's first steps, and DFT finished it. No distortion of lower symmetry was looked for, except any that an order of spins or orbitals brings, so the crystal may be unstable against one.", "The hull is built from a list of measured and predicted phases of these elements, in the same method. Most of those were relaxed by a learned potential and then loosely by DFT, which in a few left the potential's cell as it was.", "In our tests the cohesive energies of 22 transition metals missed by 0.4 eV per atom on average, and a compound carries its elements' errors in proportion.", "A label such as Se1 counts that element's sites, in the structure's order.", "The formation energy is relative to bcc K, double hcp La, fcc Cu and trigonal Se.", "Our list of phases has no other structure of this formula, so none was compared.", "r²SCAN+rVV10 puts Cu's and Ag's filled d levels too high, so such a compound's gap is typically 0.6 to 1.1 eV too narrow, and can close."], "values": {"formation_energy_eV_per_atom": -1.815, "energy_above_hull_meV_per_atom": 7, "cohesive_energy_eV_per_atom": 4.86, "band_gap_eV": 1.18, "gap_is_direct": false, "least_direct_gap_eV": 1.25, "density_g_per_cm3": 5.1, "volume_Å3_per_atom": 28.36, "magnetic_order": "none", "dimensions_of_bonding": 3, "is_polar": false, "nearest_neighbours_Å": {"Cu–Se": 2.46, "La–Se": 2.92, "K–Se": 3.31}, "neighbours": {"K": "8 Se (2 at 3.31, 4 at 3.41 and 2 at 3.98 Å) and 3 Cu (1 at 3.88 and 2 at 4.00 Å) [1 more Se at 4.74 Å]", "La": "6 Se at 2.92 to 3.04 Å [LaSe₆ octahedron, angles 86 to 94°]", "Cu": "4 Se (2 at 2.46 and 2 at 2.53 Å) [CuSe₄ tetrahedron, angles 103 to 115°]", "Se1": "4 La at 3.04 Å and 2 K at 3.98 Å", "Se2": "2 Cu at 2.53 Å (115° apart), 2 La at 2.92 Å and 2 K at 3.31 Å", "Se3": "1 Cu at 2.46 Å, 3 La (2 at 2.97 and 1 at 3.02 Å) and 2 K at 3.41 Å"}, "shortest_distances_of_other_pairs_Å": {"La–Cu": 3.49}, "lowest_mixture_of_other_formulas": [{"formula": "LaCuSe2", "space_group": "P2_1/c", "share_of_atoms": 0.5, "formation_energy_eV_per_atom": -1.548, "structure_is_from": "the Materials Project"}, {"formula": "KLaSe2", "space_group": "R-3m", "share_of_atoms": 0.5, "formation_energy_eV_per_atom": -2.097, "structure_is_by_analogy": true}], "energy_above_that_mixture_meV_per_atom": 7}, "structure": {"cell": {"a": 4.267, "b": 14.525, "c": 14.644}, "sites": [["K", "4c", 0, 0.1075, 0.25], ["La", "8f", 0, 0.3648, 0.0627], ["Cu", "4c", 0, 0.8403, 0.25], ["Se", "4a", 0, 0, 0], ["Se", "4c", 0, 0.4336, 0.25], ["Se", "8f", 0, 0.2657, 0.6187]], "relaxed_in": "r²SCAN+rVV10", "before_relaxation": {"source": "a calculated one, made by putting other elements into a structure from the Materials Project or the Crystallography Open Database and relaxing it with the learned potential PET-OMat", "space_group": "Cmcm", "cell": {"a": 4.302, "b": 14.654, "c": 14.854}, "sites": [["K", "4c", 0, 0.109, 0.25], ["La", "8f", 0, 0.3656, 0.0632], ["Cu", "4c", 0, 0.8393, 0.25], ["Se", "4a", 0, 0, 0], ["Se", "4c", 0, 0.4317, 0.25], ["Se", "8f", 0, 0.2637, 0.6162]]}}, "notes_on_the_results": {"notes": ["Through its 6 Se, La shares edges with 5 La and 2 Cu, and corners with 3 La (La–Se–La 140 to 180°) and 1 Cu. Through its 4 Se, Cu shares edges with 4 La, and corners with 2 La and 2 Cu (Cu–Se–Cu 115°). That count leaves out K.", "The relaxed crystal is itself among the listed phases, one built by analogy with a form of KGd₂CuSe₄.", "No moments survive from a start with parallel spins.", "The band gap is indirect, from Γ to the zone-boundary point k = (0, 1, 0). The least direct gap lies at the zone-boundary point k = (0, 1, 0). Here k is in the reciprocal axes of the conventional cell."]}, "run_times": {"relaxation_and_ground_state": ["The learned potential PET-MAD, first guess at the structure, which DFT may not use (16 atoms): 13 s on 4 vCPUs (AMD EPYC).", "r²SCAN+rVV10 single point, 2 runs (16 atoms): 19 s (80 k-points) and 22 s (24 k-points, spin-polarised) on 4 vCPUs.", "r²SCAN+rVV10 relaxation (16 atoms, 24 k-points, 5 steps): 26 s on 4 vCPUs (Intel Xeon 6975P-C).", "r²SCAN+rVV10 single point with band energies, 2 runs (16 atoms, 24 k-points): 18 s (bands at 10 k-points) and 41 s (bands at 60 k-points) on 4 vCPUs (AMD EPYC).", "Together these used 9.3 vCPU-minutes."]}}